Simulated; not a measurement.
{"formula": "Hf2Se3", "space_group": "C2/c", "property": "relaxed structure and formation energy", "method": {"name": "r²SCAN", "program": "dft", "known_error": "On compounds other than oxides and halides in our tests, it missed measured formation enthalpies by 0.06 eV per atom and volumes by 1.6% on average. Its competing phases and elements may have used any of our builds. Put on one zero, their energies agreed within 0.13 meV per atom in nine of ten, but about one magnetic run in fifty ended in another state."}, "notes": ["A learned potential took the relaxation's first steps, and DFT finished it. No distortion of lower symmetry was looked for, except any that an order of spins or orbitals brings, so the crystal may be unstable against one.", "The values with spin–orbit coupling rest on a further run, with no atom moved. All the others leave it out.", "The hull is built from a list of measured and predicted phases of these elements, in the same method. Most of those were relaxed by a learned potential and then loosely by DFT, which in a few left the potential's cell as it was.", "In our tests the cohesive energies of 22 transition metals missed by 0.4 eV per atom on average, and a compound carries its elements' errors in proportion.", "The states at the Fermi level are averaged over about 0.1 eV.", "A label such as Hf1 counts that element's sites, in the structure's order.", "The formation energy is relative to hcp Hf and trigonal Se."], "caution": "Some of these results are doubtful; see the notes after them.", "structure": {"cell": {"a": 6.529, "b": 11.262, "c": 6.457, "beta": 109.58}, "sites": [["Hf", "4e", 0, 0.2469, 0.25], ["Hf", "4e", 0, 0.9192, 0.25], ["Se", "4c", 0.25, 0.25, 0], ["Se", "8f", 0.236, 0.4208, 0.5023]], "relaxed_in": "r²SCAN", "before_relaxation": {"source": "a calculated one from the Alexandria database", "space_group": "C2/c", "cell": {"a": 6.558, "b": 11.276, "c": 6.45, "beta": 109.52}, "sites": [["Hf", "4e", 0, 0.2455, 0.25], ["Hf", "4e", 0, 0.9192, 0.25], ["Se", "4c", 0.25, 0.25, 0], ["Se", "8f", 0.2326, 0.4215, 0.502]]}}, "values": {"formation_energy_eV_per_atom": -1.381, "energy_above_hull_meV_per_atom": 84, "cohesive_energy_eV_per_atom": 5.44, "band_gap_eV": 0.0, "states_at_fermi_level_per_eV_per_atom": 0.41, "unenhanced_sommerfeld_coefficient_mJ_per_K2_per_mol_of_atoms": 0.96, "density_g_per_cm3": 8.82, "volume_Å3_per_atom": 22.37, "magnetic_order": "none", "formation_energy_with_spin_orbit_eV_per_atom": -1.376, "band_gap_with_spin_orbit_eV": 0.0, "states_at_fermi_level_with_spin_orbit_per_eV_per_atom": 0.4, "dimensions_of_bonding": 3, "is_polar": false, "nearest_neighbours_Å": {"Hf–Se": 2.63}, "neighbours": {"Hf1": "6 Se (2 at 2.65, 2 at 2.68 and 2 at 2.69 Å) [HfSe₆ octahedron, angles 86 to 93°]", "Hf2": "6 Se (2 at 2.63, 2 at 2.67 and 2 at 2.74 Å) [HfSe₆ octahedron, angles 87 to 94°]", "Se1": "4 Hf (2 at 2.65 and 2 at 2.67 Å)", "Se2": "4 Hf at 2.63 to 2.74 Å"}, "shortest_distances_of_other_pairs_Å": {"Hf–Hf": 3.69}, "lowest_mixture_of_other_formulas": [{"formula": "HfSe2", "space_group": "P-3m1", "share_of_atoms": 0.6, "formation_energy_eV_per_atom": -1.554, "structure_is_from": "the Materials Project"}, {"formula": "HfSe", "space_group": "P-6m2", "share_of_atoms": 0.4, "formation_energy_eV_per_atom": -1.331, "structure_is_by_analogy": true}], "energy_above_that_mixture_meV_per_atom": 84}, "notes_on_the_results": {"notes": ["Through its 6 Se, each Hf shares edges with 7 Hf, and corners with 4 Hf (Hf–Se–Hf 175 to 180°).", "Another structure of this formula, one from the Materials Project in space group Cc, lies 66 meV per atom below the crystal. That structure has a formation energy of −1.447 eV per atom and 22.6 Å³ per atom, and is listed with 20 atoms in its primitive cell. On its own mesh of k-points, that structure's gap is zero in r²SCAN.", "No lower state came from starting with parallel or opposed spins."]}, "run_times": {"relaxation_and_ground_state": ["The learned potential PET-MAD, first guess at the structure, which DFT may not use (10 atoms): 11 s on 4 vCPUs (AMD EPYC).", "r²SCAN single point, 2 runs (10 atoms): 10 s (36 k-points, spin-polarised) and 10 s (160 k-points, light settings) on 4 vCPUs (AMD EPYC).", "r²SCAN single point, 9 runs: from 8 s to 42 s (both of those: 10 atoms, 160 k-points, spin-polarised, light settings) on 16 vCPUs, summing to 2.7 min.", "r²SCAN relaxation (10 atoms, 192 k-points, 6 steps): 26 s on 16 vCPUs (Intel Xeon).", "r²SCAN single point with band energies (10 atoms, 6×6×6 k-mesh, bands at 282 k-points): 23 s on 16 vCPUs (Intel Xeon).", "r²SCAN single point with density of states (10 atoms, 100 k-points, 800-point k-mesh for the density of states): 14 s on 16 vCPUs (Intel Xeon).", "r²SCAN+SOC single point with density of states (10 atoms, 100 k-points, 800-point k-mesh for the density of states): 66 s on 16 vCPUs (AMD EPYC).", "Together these used 80 vCPU-minutes."]}}